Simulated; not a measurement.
{"series": "Ions by the loss of NEtMe from Al(NEtMe)X, in the gas", "what_changes": "the ligand X", "about": "These values are gathered from the members' own records, and the series may have further members that aren't given here. A pair of members is compared in the methods that have both. The methods disagree on it if two put it in opposite orders, each by more than any stated margin, and it's otherwise too close to tell if one is within that margin. Signs are counted likewise. A percentage is null where the mean size is within the margin. Agreement between methods doesn't show that they're right.", "quantities": [{"quantity": "the threshold at 0 K of dissociative attachment, with the electron on what is lost, in eV", "methods_and_checks": ["A threshold is the least energy that an electron has to bring for the parts at rest, with no barrier or resonance calculated, and a negative one means that the step gives out energy. Single points in PySCF, in a triple-zeta basis with diffuse functions (quadruple zeta for CCSD(T)), on ωB97X-D3(BJ) structures, with a shared spin–orbit shift and, unless the value is vertical, zero-point energy. A member may never have been made. Each ion has the lowest form that any start reached. Other isomers weren't searched for, and may lie lower. Thresholds of attachment aren't checked against measurements."], "members": [{"member": "e⁻ + AlH(NEtMe) → AlH + NEtMe⁻ (X = H)", "ωB97M-V": 1.69, "PBE0-D3(BJ)": 2.0, "r²SCAN-D4": 2.09, "B2GP-PLYP-D3(BJ)": 1.94, "CCSD(T)": 1.84}, {"member": "e⁻ + AlMe(NEtMe) → AlMe + NEtMe⁻ (X = Me)", "ωB97M-V": 1.61, "PBE0-D3(BJ)": 1.88, "r²SCAN-D4": 1.96, "B2GP-PLYP-D3(BJ)": 1.84, "CCSD(T)": 1.75}, {"member": "e⁻ + AlCl(NEtMe) → AlCl + NEtMe⁻ (X = Cl)", "ωB97M-V": 1.09, "PBE0-D3(BJ)": 1.41, "r²SCAN-D4": 1.5, "B2GP-PLYP-D3(BJ)": 1.35, "CCSD(T)": 1.27}, {"member": "e⁻ + Al(NEtMe)2 → Al(NEtMe) + NEtMe⁻ (X = NEtMe, ethylmethylamido)", "ωB97M-V": 1.22, "PBE0-D3(BJ)": 1.46, "r²SCAN-D4": 1.53, "B2GP-PLYP-D3(BJ)": 1.44, "CCSD(T)": 1.4}], "agreement": {"margin": 0.05, "all methods": {"on_each_member's_sign": {"agree": 4, "disagree": 0}, "on_each_pair's_order": {"agree": 5, "disagree": 0, "too_close_to_tell": 1}}, "PBE0-D3(BJ) against ωB97M-V": {"on_each_member's_sign": {"agree": 4, "disagree": 0}, "on_each_pair's_order": {"agree": 5, "disagree": 0, "too_close_to_tell": 1}, "mean_difference": 0.285, "mean_absolute_difference_as_percent_of_the_mean_size": 20.3, "mean_absolute_difference_in_changes_between_members_as_percent_of_their_mean_size": 12.8}, "r²SCAN-D4 against ωB97M-V": {"on_each_member's_sign": {"agree": 4, "disagree": 0}, "on_each_pair's_order": {"agree": 5, "disagree": 0, "too_close_to_tell": 1}, "mean_difference": 0.367, "mean_absolute_difference_as_percent_of_the_mean_size": 26.2, "mean_absolute_difference_in_changes_between_members_as_percent_of_their_mean_size": 16.0}, "B2GP-PLYP-D3(BJ) against ωB97M-V": {"on_each_member's_sign": {"agree": 4, "disagree": 0}, "on_each_pair's_order": {"agree": 6, "disagree": 0}, "mean_difference": 0.24, "mean_absolute_difference_as_percent_of_the_mean_size": 17.1, "mean_absolute_difference_in_changes_between_members_as_percent_of_their_mean_size": 6.4}, "CCSD(T) against ωB97M-V": {"on_each_member's_sign": {"agree": 4, "disagree": 0}, "on_each_pair's_order": {"agree": 6, "disagree": 0}, "mean_difference": 0.162, "mean_absolute_difference_as_percent_of_the_mean_size": 11.6, "mean_absolute_difference_in_changes_between_members_as_percent_of_their_mean_size": 6.8}}}, {"quantity": "the threshold at 0 K of dissociative ionisation, in eV", "methods_and_checks": ["A threshold is the least energy that an electron has to bring for the parts at rest, with no barrier or resonance calculated, and a negative one means that the step gives out energy. Single points in PySCF, in a triple-zeta basis with diffuse functions (quadruple zeta for CCSD(T)), on ωB97X-D3(BJ) structures, with a shared spin–orbit shift and, unless the value is vertical, zero-point energy. A member may never have been made. Each ion has the lowest form that any start reached. Other isomers weren't searched for, and may lie lower. The check that follows covers only the members that are marked as within it. On 16 measured thresholds of dissociative ionisation (of halomethanes, three hydrides and three carbonyls), ωB97M-V is off by a mean of 0.25 eV (2.1%), which passes the limit of 3% that was set beforehand, as do its trends."], "members": [{"member": "e⁻ + AlH(NEtMe) → AlH⁺ + NEtMe + 2 e⁻ (X = H)", "ωB97M-V": 10.46, "PBE0-D3(BJ)": 10.62, "r²SCAN-D4": 10.61, "B2GP-PLYP-D3(BJ)": 10.61, "CCSD(T)": 10.75}, {"member": "e⁻ + AlMe(NEtMe) → AlMe⁺ + NEtMe + 2 e⁻ (X = Me)", "ωB97M-V": 9.91, "PBE0-D3(BJ)": 10.02, "r²SCAN-D4": 10.02, "B2GP-PLYP-D3(BJ)": 10.08, "CCSD(T)": 10.22}, {"member": "e⁻ + AlCl(NEtMe) → AlCl⁺ + NEtMe + 2 e⁻ (X = Cl)", "ωB97M-V": 10.94, "PBE0-D3(BJ)": 11.03, "r²SCAN-D4": 10.97, "B2GP-PLYP-D3(BJ)": 11.05, "CCSD(T)": 11.14}, {"member": "e⁻ + Al(NEtMe)2 → Al(NEtMe)⁺ + NEtMe + 2 e⁻ (X = NEtMe, ethylmethylamido)", "note": "ωB97M-V is 0.45 eV from CCSD(T) for this value, so the main value is unsure.", "ωB97M-V": 9.4, "PBE0-D3(BJ)": 9.55, "r²SCAN-D4": 9.65, "B2GP-PLYP-D3(BJ)": 9.72, "CCSD(T)": 9.85}], "agreement": {"margin": 0.05, "all methods": {"on_each_member's_sign": {"agree": 4, "disagree": 0}, "on_each_pair's_order": {"agree": 6, "disagree": 0}}, "PBE0-D3(BJ) against ωB97M-V": {"on_each_member's_sign": {"agree": 4, "disagree": 0}, "on_each_pair's_order": {"agree": 6, "disagree": 0}, "mean_difference": 0.127, "mean_absolute_difference_as_percent_of_the_mean_size": 1.3, "mean_absolute_difference_in_changes_between_members_as_percent_of_their_mean_size": 4.8}, "r²SCAN-D4 against ωB97M-V": {"on_each_member's_sign": {"agree": 4, "disagree": 0}, "on_each_pair's_order": {"agree": 6, "disagree": 0}, "mean_difference": 0.135, "mean_absolute_difference_as_percent_of_the_mean_size": 1.3, "mean_absolute_difference_in_changes_between_members_as_percent_of_their_mean_size": 13.5}, "B2GP-PLYP-D3(BJ) against ωB97M-V": {"on_each_member's_sign": {"agree": 4, "disagree": 0}, "on_each_pair's_order": {"agree": 6, "disagree": 0}, "mean_difference": 0.188, "mean_absolute_difference_as_percent_of_the_mean_size": 1.8, "mean_absolute_difference_in_changes_between_members_as_percent_of_their_mean_size": 12.6}, "CCSD(T) against ωB97M-V": {"on_each_member's_sign": {"agree": 4, "disagree": 0}, "on_each_pair's_order": {"agree": 6, "disagree": 0}, "mean_difference": 0.312, "mean_absolute_difference_as_percent_of_the_mean_size": 3.1, "mean_absolute_difference_in_changes_between_members_as_percent_of_their_mean_size": 14.9}}}, {"quantity": "the threshold at 0 K of dissociative attachment, with the electron on what remains, in eV", "methods_and_checks": ["A threshold is the least energy that an electron has to bring for the parts at rest, with no barrier or resonance calculated, and a negative one means that the step gives out energy. Single points in PySCF, in a triple-zeta basis with diffuse functions (quadruple zeta for CCSD(T)), on ωB97X-D3(BJ) structures, with a shared spin–orbit shift and, unless the value is vertical, zero-point energy. A member may never have been made. Each ion has the lowest form that any start reached. Other isomers weren't searched for, and may lie lower. Thresholds of attachment aren't checked against measurements."], "members": [{"member": "e⁻ + AlH(NEtMe) → AlH⁻ + NEtMe (X = H)", "ωB97M-V": 2.21, "PBE0-D3(BJ)": 2.16, "r²SCAN-D4": 2.17, "B2GP-PLYP-D3(BJ)": 2.39, "CCSD(T)": 2.26}, {"member": "e⁻ + AlCl(NEtMe) → AlCl⁻ + NEtMe (X = Cl)", "ωB97M-V": 1.65, "PBE0-D3(BJ)": 1.63, "r²SCAN-D4": 1.68, "B2GP-PLYP-D3(BJ)": 1.82, "CCSD(T)": 1.75}], "agreement": {"margin": 0.05, "all methods": {"on_each_member's_sign": {"agree": 2, "disagree": 0}, "on_each_pair's_order": {"agree": 1, "disagree": 0}}, "PBE0-D3(BJ) against ωB97M-V": {"on_each_member's_sign": {"agree": 2, "disagree": 0}, "on_each_pair's_order": {"agree": 1, "disagree": 0}, "mean_difference": -0.035, "mean_absolute_difference_as_percent_of_the_mean_size": 1.8, "mean_absolute_difference_in_changes_between_members_as_percent_of_their_mean_size": 5.4}, "r²SCAN-D4 against ωB97M-V": {"on_each_member's_sign": {"agree": 2, "disagree": 0}, "on_each_pair's_order": {"agree": 1, "disagree": 0}, "mean_difference": -0.005, "mean_absolute_difference_as_percent_of_the_mean_size": 1.8, "mean_absolute_difference_in_changes_between_members_as_percent_of_their_mean_size": 12.5}, "B2GP-PLYP-D3(BJ) against ωB97M-V": {"on_each_member's_sign": {"agree": 2, "disagree": 0}, "on_each_pair's_order": {"agree": 1, "disagree": 0}, "mean_difference": 0.175, "mean_absolute_difference_as_percent_of_the_mean_size": 9.1, "mean_absolute_difference_in_changes_between_members_as_percent_of_their_mean_size": 1.8}, "CCSD(T) against ωB97M-V": {"on_each_member's_sign": {"agree": 2, "disagree": 0}, "on_each_pair's_order": {"agree": 1, "disagree": 0}, "mean_difference": 0.075, "mean_absolute_difference_as_percent_of_the_mean_size": 3.9, "mean_absolute_difference_in_changes_between_members_as_percent_of_their_mean_size": 8.9}}}]}